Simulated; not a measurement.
{"formula": "BaIrSbO6", "space_group": "P312", "property": "relaxed structure and formation energy", "method": {"name": "r²SCAN", "program": "dft", "known_error": "On oxides and halides in our tests, it missed measured formation enthalpies by 0.07 eV per atom and volumes by 1% on average. Its competing phases and elements may have used any of our builds. Put on one zero, their energies agreed within 0.13 meV per atom in nine of ten, but about one magnetic run in fifty ended in another state."}, "notes": ["A learned potential took the relaxation's first steps, and DFT finished it. No distortion of lower symmetry was looked for, except any that an order of spins or orbitals brings, so the crystal may be unstable against one.", "The values with spin–orbit coupling rest on a further run, with no atom moved and the spins started along c. All the others leave it out.", "The hull is built from a list of measured and predicted phases of these elements, in the same method. Most of those were relaxed by a learned potential and then loosely by DFT, which in a few left the potential's cell as it was.", "In our tests the cohesive energies of 22 transition metals missed by 0.4 eV per atom on average, and a compound carries its elements' errors in proportion.", "The formation energy is relative to bcc Ba, fcc Ir, rhombohedral Sb and O₂ molecules.", "Our list of phases has no other structure of this formula, so none was compared.", "Its gap is called direct or indirect in the zone of the magnetic cell, which is twice as large as the crystal's primitive cell and folds its bands.", "Its two gaps alone don't show whether spin–orbit coupling has inverted the bands.", "With spin–orbit coupling a gap in r²SCAN is usually too narrow, unless the bands are inverted, so it needn't be nearer the real one than the gap without.", "The magnetic orders were compared without spin–orbit coupling, which is strong on Ir, and can change which is lowest.", "r²SCAN can choose the wrong magnetic order, or give one to a crystal that really has none."], "caution": "Some of these results are doubtful; see the notes after them.", "values": {"formation_energy_eV_per_atom": -1.714, "energy_above_hull_meV_per_atom": 39, "cohesive_energy_eV_per_atom": 4.91, "band_gap_eV": 0.47, "gap_is_direct": false, "least_direct_gap_eV": 0.57, "density_g_per_cm3": 6.47, "volume_Å3_per_atom": 15.6, "magnetic_order": "antiferromagnetic", "kind_of_order_is_decided_in_this_method": true, "net_moment_μB_per_formula_unit": 0.0, "formation_energy_with_spin_orbit_eV_per_atom": -1.715, "band_gap_with_spin_orbit_eV": 0.21, "dimensions_of_bonding": 3, "is_polar": false, "nearest_neighbours_Å": {"Ir–O": 1.97, "Sb–O": 2.0, "Ba–O": 2.71}, "neighbours": {"Ba": "6 O at 2.71 Å [BaO₆ octahedron, angles 82 to 99°]", "Ir": "6 O at 1.97 Å [IrO₆ octahedron, angles 80 to 99°]", "Sb": "6 O at 2.00 Å [SbO₆ octahedron, angles 78 to 99°]", "O": "1 Ir at 1.97 Å, 1 Sb at 2.00 Å (Ir–O–Sb 101°) and 1 Ba at 2.71 Å"}, "shortest_distances_of_other_pairs_Å": {"Ir–Sb": 3.06}, "lowest_mixture_of_other_formulas": [{"formula": "BaSb2O6", "space_group": "P-31m", "share_of_atoms": 0.5, "formation_energy_eV_per_atom": -2.075, "structure_is_from": "the Materials Project"}, {"formula": "Ba4Ir6O19", "space_group": "I23", "share_of_atoms": 0.302, "formation_energy_eV_per_atom": -1.574, "structure_is_by_analogy": true}, {"formula": "Ba2Ir7O18", "space_group": "P-1", "share_of_atoms": 0.188, "formation_energy_eV_per_atom": -1.274, "structure_is_by_analogy": true}, {"formula": "O2", "space_group": "C2/m", "share_of_atoms": 0.01, "formation_energy_eV_per_atom": -0.028, "structure_is_from": "the Materials Project"}], "energy_above_that_mixture_meV_per_atom": 39}, "structure": {"cell": {"a": 5.304, "c": 5.761}, "sites": [["Ba", "1a", 0, 0, 0], ["Ir", "1d", "1/3", "2/3", 0.5], ["Sb", "1f", "2/3", "1/3", 0.5], ["O", "6l", 0.0047, 0.3886, 0.3073]], "relaxed_in": "r²SCAN", "before_relaxation": {"source": "a calculated one from the Alexandria database", "space_group": "P312", "cell": {"a": 5.372, "c": 5.828}, "sites": [["Ba", "1a", 0, 0, 0], ["Ir", "1d", "1/3", "2/3", 0.5], ["Sb", "1f", "2/3", "1/3", 0.5], ["O", "6l", 0.0062, 0.3868, 0.3077]]}}, "notes_on_the_results": {"notes": ["Through its 6 O, Ba shares corners with 6 Ir and 6 Sb. Through its 6 O, Ir shares edges with 3 Sb, and corners with 6 Ba. Through its 6 O, Sb shares edges with 3 Ir, and corners with 6 Ba.", "Without a U, the gap in r²SCAN of a compound with moments on an open d shell can be several times too narrow.", "By the formula's charges, its Ir has four 5d electrons, and in an octahedron spin–orbit coupling usually leaves such an ion with no moment (J = 0). So the real crystal may well have no moments on Ir, and no order of them. In our tests K₂OsBr₆ and Ba₂YIrO₆ kept their moments even with the coupling, though both are really non-magnetic (Warzanowski et al., doi:10.1103/PhysRevB.108.125120, 2023; and Hammerath et al., arXiv:1707.06027, 2017)."]}, "run_times": {"relaxation_and_ground_state": ["The learned potential PET-MAD, first guess at the structure, which DFT may not use (9 atoms): 11 s on 4 vCPUs (AMD EPYC).", "r²SCAN single point, 9 runs: from 7 s (9 atoms, 150 k-points, light settings) to 32 s (9 atoms, 384 k-points, spin-polarised) on 4 vCPUs (AMD EPYC), summing to 2.7 min.", "r²SCAN single point, 3 runs (18 atoms, spin-polarised): from 13 s (90 k-points, light settings) to 17 s (196 k-points) on 16 vCPUs (AMD EPYC), summing to 44 s.", "r²SCAN relaxation (9 atoms, 150 k-points, spin-polarised, 6 steps): 12 s on 16 vCPUs (AMD EPYC).", "r²SCAN single point with band energies, 3 runs (18 atoms, 196 k-points, spin-polarised): from 20 s (bands at 25 k-points) to 31 s (bands at 71 k-points) on 16 vCPUs (AMD EPYC), summing to 75 s.", "r²SCAN single point with band energies (18 atoms, 48 k-points, bands at 12 k-points, spin-polarised): 27 s on 4 vCPUs (AMD EPYC).", "r²SCAN+SOC single point with band energies, 2 runs (18 atoms, 48 k-points): 67 s (bands at 12 k-points) and 4.6 min (with a search for the band edges over many further k-points) on 16 vCPUs (AMD EPYC).", "Together these used 2.3 vCPU-hours."]}}